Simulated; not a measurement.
{"fragment": "TaCl5", "formula": "TaCl5", "covered_by": "CH3*, 10 in the cell, or 7.2 a nm²", "face": "Al₃Ta(110)", "about": "Part of a network of reactions for the thermal atomic layer deposition of Al3Ta on itself. The slab was cut from the crystal at rev-vdW-DF2's lattice (a = 3.846, c = 8.550 Å), and is 8.1 Å thick, with its lowest 57% of atoms held and Al outermost. In rev-vdW-DF2 it had the lowest surface energy of 23 endings of 9 low-index faces that aren't polar, each in its smallest cell, at chemical potentials midway between those of the film's equilibria with its two neighbouring solids. In rev-vdW-DF2's tests of this slab with Cl, CO and an adatom, a finer k-mesh than the energies' moved an energy of adsorption by up to 0.01 eV (0.7%), a wider cell (where the site was the same) by 0.01 eV (0.6%), and more held layers by 0.04 eV (2.3%), where the percentages are of those energies' mean size.", "method": "Plane-wave PAW DFT in our DFT code. rev-vdW-DF2 made the structures and vibrations, from starts that learned potentials proposed, and r²SCAN+rVV10, optB88-vdW and RPBE are single points on those structures. optB88-vdW is close kin to rev-vdW-DF2, so their agreement shows little. RPBE has no dispersion, so it binds large fragments too weakly, to the slab and to each other. A star marks what is adsorbed. Energies are electronic, with no zero-point energy unless they say so. PET-MAD ran with D3 dispersion. The slab is Al66Ta18, with its lowest 48 atoms held, in a cell of 1.40 nm² by 27.5 Å, with a dipole correction. Its k-mesh is 2×2 shifted for structures and 3×3 for energies, which are extrapolated from a Gaussian smearing of 0.2 eV. Each energy had a search for lower electronic states. rev-vdW-DF2's also tested for a magnet, and the other methods have spin only where it found one. In a bond or a structure the slab's atoms are marked (s) and the layer's (l), and z is from the slab's highest atom under the layer alone. Atoms count as bonded within 1.22 times the sum of their covalent radii plus 0.1 Å, and hollows of different stacking aren't told apart. Wavenumbers are with the slab held still, so by the reduced mass the stretch of a bond to one of its atoms is too low, by up to about half where that atom is much the lighter. The layer is held still too, so the stretch of a heavy atom's bond to one of its light atoms can be several times too low. The layer's copies are spectators, and whatever the equation names is added to them. Every structure has that same count, which stay whole on the slab but are arranged anew, and its energy is taken against the layer alone, as its own search arranged it, which needn't be the lowest way. What is added can squeeze the spectators into the rest of a small cell, which can cost more than on a wide face at this coverage. Only a metal atom that is added, bare or in a complex, may bond to spectators, and not if one of its ligands is their like. Any other bond to one counts as another species, and so as another step. Whether such a layer would form, or last at a process's temperature, isn't tested here.", "the_layer_alone_in_rev-vdW-DF2": {"copies_by_their_bonds": {"C to 1 Al": 9, "C to 1 Al and 1 Ta; H to 1 Ta": 1}}, "known_errors": ["Against 9 binding energies of H, O and small molecules on Ru, Rh and Ir, derived from measurements, the mean absolute error was 0.33 eV (29% of the mean size) in rev-vdW-DF2, 0.49 (43%) in r²SCAN+rVV10, 0.33 (29%) in optB88-vdW and 0.29 (25%) in RPBE. In rev-vdW-DF2, all of them were too strong. RPBE's error is mostly that of NH₃ and two alkanes, which it binds too weakly or not at all. In rev-vdW-DF2, 7 differences between them of over 0.2 eV (0.61 on average) were 25% off, and 100% had the right sign. So rev-vdW-DF2 missed our pass mark (0.2 eV and 25%, with differences under 50% off and 85% right in sign). Trends between faces are barely tested. No measured case had a halogen, a precursor or a large ligand, or was on Mo or a compound.", "In all 26 whole reactions that were checked against tabulated enthalpies (of metal halides, carbonyls and RuO₄), all four methods put the way from the gaseous precursor to the film too far uphill, by a mean 1.6 to 1.9 eV a molecule (47% to 57% of the mean size). Their spread doesn't show this error, and how it's shared among the steps is unknown.", "That check is of clean faces. Among spectators only two values were checked, water's binding among O on Ru and CO's barrier to burning among O on Rh (with 0.44 of a layer, against the measured 0.5), and the mean absolute error was 0.18 eV (20% of the mean size) in rev-vdW-DF2, 0.33 (37%) in r²SCAN+rVV10, 0.18 (21%) in optB88-vdW and 0.27 (30%) in RPBE. These are too few for a pass.", "A lower arrangement may exist. A fragment that is no step's reactant has seldom had such a start.", "Of 161 random states and tops on covered faces, a search twice as long from another seed found one lower by over 0.1 eV for 29 (18%), by 1.12 eV at most, and only a higher one for 25. It found one for 1 of the 2 that had none.", "In 14 random cases with no spin in the narrower cells, VASP's r²SCAN+rVV10 gave the saddles' heights over their two ends within 0.008 eV of this program's on average (1.0% of their mean size), and 0.04 eV at worst."], "search": "The learned potential PET-MAD relaxed 56 starts, and then 48 changes to the lowest. The starts brought the free molecule down onto the layer or into a hole in it, or took its poses from the clean face, so a lower form may lie behind a barrier. Some were set aside, as one of the slab's atoms left its site (5 starts); a spectator rose out of contact with the slab (1 start); it broke up (1 start). Another learned potential relaxed the lowest again. DFT relaxed 5 of the proposed structures.", "reaction": "TaCl5(g) → TaCl5*", "its_energy_eV": {"covered": {"rev-vdW-DF2": -0.47, "r²SCAN+rVV10": -0.64, "optB88-vdW": -0.63, "RPBE": 0.51, "range": "1.15 eV, 204% of their mean size (0.17 eV without RPBE)", "signs": "differ, but only by RPBE's"}, "clean": {"rev-vdW-DF2": -2.3, "r²SCAN+rVV10": -2.57, "optB88-vdW": -2.33, "RPBE": -0.93}}, "rise_from_the_clean_face_eV": {"rev-vdW-DF2": 1.83, "r²SCAN+rVV10": 1.93, "optB88-vdW": 1.7, "RPBE": 1.44, "range": "0.49 eV, 28% of their mean size (0.23 eV without RPBE)", "signs": "agree"}, "entrance": {"about": "A rough estimate of what it costs to get through the layer. PET-MAD pressed the molecule through the layer onto the slab and lifted it off in several ways, and DFT relaxed only the highest point of the lowest one or two, with the height of its centre held and springs that keep its bonds from stretching far, which can raise it. A point whose layer then moved by over 0.8 Å is passed over, so the easiest way in may be lower. It lay 2.4 Å from the slab. That is no saddle, it includes any rearranging of the layer, and the factor has no entropy. In rev-vdW-DF2 it takes 1.0 eV/Å to hold it there, so it's on a steep slope, and the top lies elsewhere. The layer moved by up to 0.8 Å in that relaxation, so a point further in may lie higher.", "above_the_free_molecule_eV": {"r²SCAN+rVV10": 1.48, "optB88-vdW": 1.61, "RPBE": 4.18, "signs": "agree"}, "°C": [200, 300, 400], "log10_Boltzmann_factor": {"rev-vdW-DF2": [-16.8, -13.9, -11.8], "r²SCAN+rVV10": [-15.8, -13.0, -11.1], "optB88-vdW": [-17.1, -14.1, -12.0], "RPBE": [-44.5, -36.8, -31.3], "range": [28.7, 23.8, 20.2], "range_without_RPBE": [1.3, 1.1, 0.9]}}, "in_rev-vdW-DF2": {"bonded": "it lies clear of the slab", "bonded_on_the_clean_face": "Ta to 4 Al and 1 Ta; Cl to 1 Al (×4)", "bonds_to_the_slab_Å": "none, and the nearest contact is 4.77 Å", "own_bonds_Å": {"Ta1–Cl2": 2.32, "Ta1–Cl3": 2.32, "Ta1–Cl4": 2.25, "Ta1–Cl5": 2.34, "Ta1–Cl6": 2.34}, "bader_charge_e": -0.1, "bader_charges_e": {"Ta1": 2.42, "Cl2": -0.51, "Cl3": -0.51, "Cl4": -0.43, "Cl5": -0.54, "Cl6": -0.54}, "work_function_eV": {"the_layer_alone": 4.8, "with_it": 4.94}, "wavenumbers_cm-1": "18 21 31 34 64 67 80 128 133 135 148 149 191 308 343 348 367 399", "to_the_nearest_spectators_Å": ["Cl3–H(l) 2.87", "Cl5–H(l) 2.90", "Cl6–H(l) 2.97"], "structure_Å": "Ta1 0.00 0.00 5.00; Cl2 -1.52 -1.75 5.00; Cl3 -1.76 1.51 4.93; Cl4 0.46 0.11 7.20; Cl5 1.67 -1.52 4.39; Cl6 1.40 1.71 4.23; H(l) -3.05 0.91 2.43; H(l) 2.51 -3.47 2.41; H(l) 1.68 4.16 2.58"}, "notes": ["TaCl5* is bound differently on the clean face (Ta to 4 Al and 1 Ta; Cl to 1 Al (×4)), so the two faces' values are of unlike states."], "doubts": ["Some of these results are doubtful; see the notes after them."], "notes_on_the_results": {"doubts": ["In rev-vdW-DF2 2 of 5 starts of TaCl5* didn't stay as they were. The lowest of those moved an atom of the surface by 2.2 Å, 0.66 eV below the given state, which may be short-lived."]}, "run_times": ["a search for a fragment's layers with the learned potential PET-MAD (172 atoms): 5,309 s on 16 vCPUs (AMD EPYC).", "anneals by molecular dynamics, and relaxations with a learned potential, and not DFT (124 atoms): 147 s on one shared H100.", "relaxations with a learned potential, and not DFT, 2 runs (124 to 130 atoms): 3 to 4 s each on one shared H100.", "rev-vdW-DF2 relaxation of a slab in our DFT code, 10 runs (124 to 130 atoms): 135 to 588 s each on 16 vCPUs (AMD EPYC, Intel Xeon).", "rev-vdW-DF2 single point on a slab in our DFT code, with a search for lower electronic states, 6 runs (124 to 130 atoms): 26 to 368 s each on 16 vCPUs (AMD EPYC).", "a search for a fragment's poses with the learned potential PET-MAD (90 atoms): 1,023 s on 16 vCPUs (Intel Xeon).", "a search for a fragment's poses among spectators with the learned potential PET-MAD (130 atoms): 1,619 s on 16 vCPUs (AMD EPYC).", "r²SCAN+rVV10 single point on a slab in our DFT code, with a search for lower electronic states, 4 runs (124 to 130 atoms): 177 to 343 s each on 16 vCPUs (AMD EPYC, Intel Xeon).", "optB88-vdW single point on a slab in our DFT code, with a search for lower electronic states, 4 runs (124 to 130 atoms): 53 to 85 s each on 16 vCPUs (AMD EPYC, Intel Xeon).", "RPBE single point on a slab in our DFT code, with a search for lower electronic states, 4 runs (124 to 130 atoms): 59 to 200 s each on 16 vCPUs (AMD EPYC, Intel Xeon).", "rev-vdW-DF2 force constants of an adsorbate by finite differences in our DFT code (130 atoms): 895 s on 16 vCPUs (AMD EPYC).", "rev-vdW-DF2 relaxation with a molecule's height held in our DFT code, with the learned potential PET-MAD choosing the steps, 2 runs (130 atoms): 293 to 339 s each on 16 vCPUs (AMD EPYC)."]}